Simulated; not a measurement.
{"formula": "Sr2ErRuO6", "space_group": "P2_1/c", "property": "lattice thermal conductivity", "of": {"temperature_K": 600}, "method": {"name": "the phonons' Boltzmann equation with three-phonon, four-phonon and isotope scattering but none by spins, and wave-like tunnelling between branches, on forces from r²SCAN", "program": "Our DFT code, phono3py 4.13 and FourPhonon 1.3, with our own scripts for the force constants", "known_error": "In our test of r²SCAN near 300 K on 7 crystals with such strongly damped phonons, it was typically a factor of 1.4 from the measured value, and mostly too low. None of those was a metal or a magnet, or held hydrogen."}, "notes": ["The conductivity is a mean over directions, for the perfect lattice as it is at 0 K, whether or not that survives to this temperature.", "The force constants were fitted to the forces in 70 randomly displaced supercells, with Born charges found by perturbation theory in our DFT code with PBEsol+U, on the crystal as relaxed in that, with a U of 3.5 eV on Ru.", "The forces are those of the antiferromagnetic state that was calculated, at 0 K. Heat that the spins carry is left out, and so is their scattering of phonons. That scattering would lower the lattice's part, above all where the spins are disordered. In our test at 300 K, MnF₂, MnO and MnTe, and NiO and Fe₂O₃ with a U, came out at 0.7 to 1.4 times their measured conductivities, but Cr₂O₃ at 3.4 times.", "The strongest bonds set the cubic forces' share, which says little of a loosely held atom.", "The carriers' medians are weighted by the heat that each mode carries, and that of the free path needn't be the product of the other two. These medians follow whichever modes still carry the heat, so more scattering can raise them.", "Branches are counted from the lowest at each wavevector.", "The phonons' mesh has 315 wavevectors, and a listed mode's share of the heat is that of all its equivalent wavevectors together. The modes nearest Γ also stand for the longer waves that the mesh misses, so their shares, and those of the lowest frequencies, depend on the mesh. The four-phonon rates are sampled at random, so the lifetime and share of a mode that is scattered mostly that way can be far off.", "Tunnelling between branches is in the conductivity, and is left out of the shares of the heat and of the medians.", "The 4f levels of Er, which scatter phonons and hold heat in a real crystal, are left out.", "The heat capacity and the diffusivity too are the vibrations' alone.", "Wavevectors q are in the reciprocal axes of the conventional cell.", "Our tests of these vibrations against measurement had no crystal with a partly filled 4f shell in the core.", "The remaining notes are on the crystal's structure and ground state.", "Er is calculated as trivalent, with its 4f electrons held in the core, so their moment and levels are left out. Its PAW file is pslibrary's, regenerated with an added f projector that was set by agreement with VASP.", "r²SCAN can choose the wrong magnetic order, or give one to a crystal that really has none."], "caution": "Some of these results are doubtful; see the notes after them.", "structure": {"cell": {"a": 5.748, "b": 5.774, "c": 9.936, "beta": 125.05}, "sites": [["Sr", "4e", 0.2574, 0.0308, 0.7507], ["Er", "2a", 0, 0, 0], ["Ru", "2d", 0.5, 0, 0.5], ["O", "4e", 0.1966, 0.015, 0.2651], ["O", "4e", 0.268, 0.7031, 0.0357], ["O", "4e", 0.3362, 0.2306, 0.0369]], "relaxed_in": "r²SCAN", "starting_structure": "a measured one from the Crystallography Open Database"}, "values": {"conductivity_W_per_m_K": 1.9, "conductivity_by_axis_W_per_m_K": {"a": 1.8, "b": 1.8, "c": 1.9}, "principal_conductivities_W_per_m_K": [1.8, 1.8, 1.9], "isotopically_pure_conductivity_W_per_m_K": 1.9, "conductivity_in_100_nm_grains_W_per_m_K": 1.6, "frequency_below_which_heat_is_carried_in_100_nm_grains_cm-1": {"50%": 68, "90%": 211}, "percent_of_heat_by_the_lowest_three_branches_in_100_nm_grains": 60, "lattice_thermal_diffusivity_mm2_per_s": 0.64, "isochoric_heat_capacity_MJ_per_m3_K": 2.89, "heat_carriers": {"median_free_path_nm": 10, "median_speed_km_per_s": 2.8, "median_lifetime_ps": 3.4, "percent_of_heat_capacity_that_carries_half_the_heat": 0.53}, "frequency_below_which_heat_is_carried_cm-1": {"50%": 59, "90%": 188}, "percent_of_heat_by_frequency_cm-1": {"0 to 50": 41, "50 to 100": 30, "100 to 150": 13, "150 to 200": 7, "200 to 250": 2, "250 to 300": 1, "300 to 350": 1, "over 350": 4}, "percent_of_heat_by_branch": {"1": 23, "2": 20, "3": 23, "4": 1, "5": 2, "6": 1, "7 to 60": 30}, "modes_that_carry_the_most_heat": [{"branch": 3, "at": "q = (1/9, 0, −1/5)", "equivalent_wavevectors": 2, "frequency_cm-1": 44, "speed_km_per_s": 5.8, "lifetime_ps": 9.9, "percent_of_heat": 4.0}, {"branch": 3, "at": "q = (1/9, 0, 0)", "equivalent_wavevectors": 2, "frequency_cm-1": 46, "speed_km_per_s": 5.6, "lifetime_ps": 8.9, "percent_of_heat": 3.6}, {"branch": 3, "at": "q = (0, 0, 1/5)", "equivalent_wavevectors": 2, "frequency_cm-1": 53, "speed_km_per_s": 6.1, "lifetime_ps": 6.4, "percent_of_heat": 3.2}, {"branch": 3, "at": "q = (1/9, 1/7, −1/5)", "equivalent_wavevectors": 4, "frequency_cm-1": 68, "speed_km_per_s": 5.5, "lifetime_ps": 3.7, "percent_of_heat": 2.7}, {"branch": 3, "at": "q = (0, 1/7, 1/5)", "equivalent_wavevectors": 4, "frequency_cm-1": 68, "speed_km_per_s": 5.3, "lifetime_ps": 4.0, "percent_of_heat": 2.6}, {"branch": 3, "at": "q = (0, 1/7, 0)", "equivalent_wavevectors": 2, "frequency_cm-1": 48, "speed_km_per_s": 5.5, "lifetime_ps": 5.7, "percent_of_heat": 2.6}, {"branch": 2, "at": "q = (0, 1/7, 0)", "equivalent_wavevectors": 2, "frequency_cm-1": 31, "speed_km_per_s": 3.5, "lifetime_ps": 12, "percent_of_heat": 2.2}, {"branch": 1, "at": "q = (0, 1/7, 0)", "equivalent_wavevectors": 2, "frequency_cm-1": 27, "speed_km_per_s": 3.2, "lifetime_ps": 13, "percent_of_heat": 2.0}], "heat_capacity_weighted_anharmonic_linewidth_percent_of_frequency": 6.1, "cubic_forces_at_classical_thermal_displacements_percent_of_harmonic": 21, "four_phonon_percent_of_heat_carrying_phonons_scattering": 17, "tunnelling_percent_of_conductivity": 29}, "ground_state": {"method": "r²SCAN", "program": "our DFT code", "energy_above_hull_meV_per_atom": 0, "magnetic_order_without_4f_moments": "antiferromagnetic"}, "notes_on_the_results": {"notes": ["The direction of the lowest principal value lies 17° from a.", "The conductivity would be 16% higher without four-phonon scattering, and unchanged in the relaxation-time approximation.", "Our own correction for the longest sound waves, which phono3py's mesh samples poorly, gives 12% of the conductivity.", "The grains' walls are taken to scatter every phonon. The conductivity in grains includes 0.55 W/(m K) of tunnelling, which was calculated again with the walls' scattering added to the modes' widths.", "Tunnelling isn't calculated again for the mean values without four-phonon scattering and with one isotope of each element, but is held at 0.55 W/(m K).", "By the fitted force constants, the lowest optical mode at Γ is 84 cm⁻¹, with 46% of its kinetic energy on Sr, 34% on Er and 11% on O; and the lowest mode of the waves that double the cell, at q = (0, 0, 1/2), is 58 cm⁻¹, with 37% of its kinetic energy on Sr, 34% on Er, 15% on O and 14% on Ru. A mode can be low because its atoms are heavy, so these shares needn't show which atom is held most loosely.", "At 600 K its phonons are strongly damped. Heat then also shifts their frequencies, which is left out, and can change the value by a third or more.", "A separate calculation of its harmonic spectrum, by frozen waves, found no imaginary mode at its own wavevectors.", "The remaining notes are on the crystal's structure and ground state.", "Without a U, the gap in r²SCAN of a compound with moments on an open d shell can be several times too narrow.", "The ground state leaves out spin–orbit coupling, which is strong on Ru, and can change or remove the moments, and with them the order and any gap."]}, "run_times": {"this_property": ["Drawing of randomly displaced supercells: 2 s on 4 vCPUs (AMD EPYC).", "Our DFT code, r²SCAN single point, 74 runs (spin-polarised): from 11 s (60 atoms, 6 k-points) to 92 s (80 atoms, 6 k-points) on 16 vCPUs, summing to 44 min.", "Our DFT code, PBEsol+U single point (20 atoms, 36 k-points, spin-polarised): 29 s on 4 vCPUs (AMD EPYC).", "Our DFT code, PBEsol+U single point (20 atoms, 150 k-points, spin-polarised): 26 s on 16 vCPUs (AMD EPYC).", "Our DFT code, PBEsol+U relaxation (20 atoms, 36 k-points, spin-polarised, 6 steps): 56 s on 16 vCPUs (AMD EPYC).", "Our DFT code, PBEsol+U single point with band energies, 2 runs (20 atoms, 150 k-points, spin-polarised): 33 s (bands at 29 k-points) and 49 s (bands at 147 k-points) on 16 vCPUs (AMD EPYC).", "Our DFT code, PBEsol+U DFPT permittivity and Born charges with their ground state (20 atoms, 96 k-points, 384-point k-mesh for the field's response in a reduced basis, spin-polarised): 6.2 min on 32 vCPUs (AMD EPYC).", "phono3py and FourPhonon, phonon Boltzmann transport with three-phonon scattering and randomly sampled four-phonon processes, after a fit of force constants to given forces (20 atoms, 315 three-phonon q-points): 4.7 min on 16 vCPUs (AMD EPYC).", "Together these used 17 vCPU-hours."]}}